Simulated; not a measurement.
{"formula": "GaSb", "space_group": "F-43m", "property": "the band gap as a Kohn–Sham gap plus an explicit derivative discontinuity", "method": {"name": "the GLLB-SC potential, starting from the crystal as relaxed in r²SCAN+rVV10", "program": "GPAW 26.7.0", "run_in": "GLLB-SC", "in_general": "Kuisma and colleagues' potential (2010) models exact exchange, and jumps when an electron is added. It runs self-consistently on the ground state's structure, in any antiferromagnetic order, without spin–orbit coupling. Against measured gaps (Tran and Blaha's list, 2017), at measured cells, ours err by 0.35 eV without bias for 29 common s–p semiconductors. They average 0.8 eV too high for 19 wide-gap insulators, and 0.9 too low for four copper(I) compounds. GPAW gives the levels and the discontinuity, and our own scripts find the band edges. Any check in JDFTx uses pseudopotentials from an atomic solver of our own, since it can't read GPAW's files."}, "values": {"band_gap_in_GLLB-SC_in_eV": 0.37, "excess_of_the_least_direct_gap_over_the_band_gap_in_GLLB-SC_in_eV": 0}, "structure": {"cell": {"a": 6.104}, "sites": [["Ga", "4a", 0, 0, 0], ["Sb", "4c", 0.25, 0.25, 0.25]], "relaxed_in": "r²SCAN+rVV10", "starting_structure": "a calculated one from the Materials Project"}, "notes_on_the_results": {"notes": ["Band gap in GLLB-SC, by GPAW, on the structure that r²SCAN+rVV10 gave: 0.37 eV, direct, at Γ.", "The Kohn–Sham levels lie 0.28 eV apart, and the derivative discontinuity raises the empty ones by 0.09 eV.", "Band gap in r²SCAN+rVV10 itself, by our DFT code in the ground state: 0.51 eV, direct, at Γ."]}, "run_times": {"this_calculation": ["GPAW, GLLB-SC ground state and band-edge search (2 atoms, 7×7×7 k-mesh): 17 s on 16 vCPUs (AMD EPYC)."]}}